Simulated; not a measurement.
{"formula": "K2CrO4", "space_group": "Pnma", "property": "relaxed structure and formation energy", "method": {"name": "r²SCAN", "program": "dft", "known_error": "On oxides and halides in our tests, it missed measured formation enthalpies by 0.07 eV per atom and volumes by 1% on average."}, "notes": ["A learned potential took the relaxation's first steps, and DFT finished it. No distortion of lower symmetry was looked for, except any that an order of spins or orbitals brings, so the crystal may be unstable against one.", "The hull is built from a list of measured and predicted phases of these elements, in the same method. Most of those were relaxed by a learned potential and then loosely by DFT, which in a few left the potential's cell as it was.", "In our tests the cohesive energies of 22 transition metals missed by 0.4 eV per atom on average, and a compound carries its elements' errors in proportion.", "A label such as K1 counts that element's sites, in the structure's order.", "The formation energy is relative to bcc K, antiferromagnetic bcc Cr and O₂ molecules.", "In a chromate or an alkali metal's vanadate, the gap in r²SCAN can be too wide, as four were by 15 to 23% in our tests."], "structure": {"cell": {"a": 7.632, "b": 5.857, "c": 10.349}, "sites": [["K", "4c", 0.0125, 0.25, 0.1978], ["K", "4c", 0.3363, 0.25, 0.9157], ["Cr", "4c", 0.2713, 0.25, 0.5782], ["O", "4c", 0.1996, 0.25, 0.4282], ["O", "4c", 0.4856, 0.25, 0.581], ["O", "8d", 0.1962, 0.0214, 0.6513]], "relaxed_in": "r²SCAN", "before_relaxation": {"source": "a measured one from the Crystallography Open Database", "space_group": "Pnma", "cell": {"a": 7.663, "b": 5.922, "c": 10.388}, "sites": [["K", "4c", 0.0111, 0.25, 0.1998], ["K", "4c", 0.3346, 0.25, 0.9145], ["Cr", "4c", 0.271, 0.25, 0.5794], ["O", "4c", 0.1976, 0.25, 0.43], ["O", "4c", 0.4845, 0.25, 0.58], ["O", "8d", 0.1978, 0.0233, 0.6529]]}}, "values": {"formation_energy_eV_per_atom": -2.149, "energy_above_hull_meV_per_atom": 0, "cohesive_energy_eV_per_atom": 4.51, "band_gap_eV": 3.34, "gap_is_direct": true, "least_direct_gap_eV": 3.34, "density_g_per_cm3": 2.79, "volume_Å3_per_atom": 16.52, "magnetic_order": "none", "dimensions_of_bonding": 3, "is_polar": false, "nearest_neighbours_Å": {"Cr–O": 1.64, "K–O": 2.68}, "neighbours": {"K1": "9 O at 2.72 to 3.17 Å", "K2": "10 O at 2.68 to 3.23 Å [1 more O at 3.65 Å]", "Cr": "4 O (3 at 1.64 and 1 at 1.65 Å) [CrO₄ tetrahedron]", "O1": "1 Cr at 1.65 Å and 5 K at 2.72 to 3.21 Å", "O2": "1 Cr at 1.64 Å and 4 K (1 at 2.68, 1 at 2.89 and 2 at 3.17 Å)", "O3": "1 Cr at 1.64 Å and 5 K at 2.74 to 3.23 Å"}, "shortest_distances_of_other_pairs_Å": {"K–Cr": 3.32, "K–K": 3.83}, "lowest_mixture_of_other_formulas": [{"formula": "K3Cr2O8", "space_group": "C2/m", "share_of_atoms": 0.619, "formation_energy_eV_per_atom": -1.94, "structure_is_by_analogy": true}, {"formula": "K3CrO4", "space_group": "Pnma", "share_of_atoms": 0.381, "formation_energy_eV_per_atom": -2.037, "structure_is_from": "Alexandria"}], "energy_above_that_mixture_meV_per_atom": -171}, "measured": ["Measured at an unlisted temperature: a = 7.663 Å, b = 5.922 Å and c = 10.388 Å (McGinnety, Acta Crystallographica B, 1972; COD 9007570). The relaxed volume is 1.9% smaller. In the measured cell, the relaxed fractional coordinates put every atom within 0.03 Å of its measured place.", "The measured standard entropy is 28.57 J/(K·mol of atoms), at 298 K, by low-temperature calorimetry (assessed by Benalia et al., Journal of Physical and Chemical Reference Data, 2023).", "The measured quadrupole coupling of its Cr atoms is 1.76 MHz, for ⁵³Cr, at 295 K, by nuclear magnetic resonance (quoted by Bastow et al., Physical Review Materials, 2023).", "The measured asymmetry of the field gradient of its Cr atoms is 0.43, at 295 K, by nuclear magnetic resonance (quoted by Bastow et al., Physical Review Materials, 2023).", "Measured: density 2730 kg/m³, or 2.73 g/cm³ (298 K).", "Measured: density 2.73 g/cm³ (specific gravity).", "Measured: formation enthalpy -1403.7 kJ/mol (298 K).", "Measured: formation enthalpy -1404 kJ/mol, or -2.079 eV/atom (298 K).", "Measured: volume 16.84 Å³/atom (diffraction)."], "notes_on_the_results": {"notes": ["Another structure of this formula, one from the Materials Project in space group P2_1/c, is level with the crystal, and has nearly the same volume.", "The relaxed crystal is itself among the listed phases, one from the Materials Project, and the Materials Project or the COD lists a sample in its space group.", "No moments survive from a start with parallel spins.", "The band gap is direct, at Γ."]}, "run_times": {"relaxation_and_ground_state": ["The learned potential PET-OMat, first guess at the structure, which DFT may not use (28 atoms): 11 s on 4 vCPUs (AMD EPYC).", "r²SCAN single point, 2 runs (28 atoms): 15 s (90 k-points) and 53 s (24 k-points, spin-polarised) on 4 vCPUs.", "r²SCAN relaxation (28 atoms, 24 k-points, 7 steps): 54 s on 16 vCPUs (AMD EPYC).", "r²SCAN single point with band energies (28 atoms, 24 k-points, bands at 57 k-points): 12 s on 16 vCPUs (AMD EPYC).", "r²SCAN single point with band energies (28 atoms, 24 k-points, bands at 15 k-points): 20 s on 4 vCPUs (Intel Xeon 6975P-C).", "Together these used 24 vCPU-minutes."]}}